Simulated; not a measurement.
{"formula": "Cs3NaAg2H6", "space_group": "P-3m1", "property": "relaxed structure and formation energy", "method": {"name": "r²SCAN", "program": "dft", "known_error": "On compounds other than oxides and halides in our tests, it missed measured formation enthalpies by 0.06 eV per atom and volumes by 1.6% on average. Its competing phases and elements may have used any of our builds. Put on one zero, their energies agreed within 0.13 meV per atom in nine of ten, but about one magnetic run in fifty ended in another state."}, "notes": ["The hull is built from a list of measured and predicted phases of these elements, in the same method. Most of those were relaxed by a learned potential and then loosely by DFT, which in a few left the potential's cell as it was.", "In our tests the cohesive energies of 22 transition metals missed by 0.4 eV per atom on average, and a compound carries its elements' errors in proportion.", "The formation energy leaves out zero-point energy, which matters with so much hydrogen.", "A label such as Cs1 counts that element's sites, in the structure's order.", "The formation energy is relative to bcc Cs, bcc Na, fcc Ag and H₂ molecules.", "Our list of phases has no other structure of this formula, so none was compared.", "The gap in r²SCAN is typically 20 to 30% too narrow, by our tests."], "structure": {"cell": {"a": 6.533, "c": 7.703}, "sites": [["Cs", "1a", 0, 0, 0], ["Cs", "2d", "1/3", "2/3", 0.2882], ["Na", "1b", 0, 0, 0.5], ["Ag", "2d", "1/3", "2/3", 0.713], ["H", "6i", 0.1753, 0.8247, 0.7024]], "relaxed_in": "r²SCAN", "before_relaxation": {"source": "a calculated one from the Alexandria database", "space_group": "P-3m1", "cell": {"a": 6.53, "c": 7.728}, "sites": [["Cs", "1a", 0, 0, 0], ["Cs", "2d", "1/3", "2/3", 0.2882], ["Na", "1b", 0, 0, 0.5], ["Ag", "2d", "1/3", "2/3", 0.7165], ["H", "6i", 0.1739, 0.8261, 0.7048]]}}, "values": {"formation_energy_eV_per_atom": -0.159, "energy_above_hull_meV_per_atom": 29, "cohesive_energy_eV_per_atom": 2.07, "band_gap_eV": 2.18, "gap_is_direct": false, "least_direct_gap_eV": 2.44, "density_g_per_cm3": 3.75, "volume_Å3_per_atom": 23.73, "magnetic_order": "none", "dimensions_of_bonding": 3, "is_polar": false, "nearest_neighbours_Å": {"Ag–H": 1.79, "Na–H": 2.52, "Cs–H": 3.03}, "neighbours": {"Cs1": "6 H at 3.03 Å", "Cs2": "9 H (6 at 3.27 and 3 at 3.66 Å) and 1 Ag at 3.27 Å", "Na": "6 H at 2.52 Å [NaH₆ octahedron, angles 86 to 94°]", "Ag": "3 H at 1.79 Å [AgH₃ trigonal plane]", "H": "1 Ag at 1.79 Å, 1 Na at 2.52 Å and 4 Cs (1 at 3.03, 2 at 3.27 and 1 at 3.66 Å)"}, "shortest_distances_of_other_pairs_Å": {"Cs–Na": 3.85}, "lowest_mixture_of_other_formulas": [{"formula": "Cs2AgH3", "space_group": "P2_1/c", "share_of_atoms": 0.75, "formation_energy_eV_per_atom": -0.187, "structure_is_from": "our own calculations"}, {"formula": "NaH", "space_group": "Fm-3m", "share_of_atoms": 0.167, "formation_energy_eV_per_atom": -0.288, "structure_is_from": "the Materials Project"}, {"formula": "Ag", "share_of_atoms": 0.042}, {"formula": "H2", "share_of_atoms": 0.042}], "energy_above_that_mixture_meV_per_atom": 29}, "notes_on_the_results": {"notes": ["DFT reaches this structure both by itself and after a learned potential has taken the relaxation's first steps. No distortion of lower symmetry was looked for, except any that an order of spins or orbitals brings, so the crystal may be unstable against one.", "Through its 6 H, Na shares corners with 6 Ag. Through its 3 H, Ag shares corners with 3 Na. That count leaves out Cs.", "No moments survive from a start with parallel spins.", "The band gap is indirect, from L to a point near k = (0, 0, 0.25). The least direct gap lies at A. Here k is in the reciprocal axes of the conventional cell."]}, "run_times": {"relaxation_and_ground_state": ["The learned potential PET-MAD, first guess at the structure, which DFT may not use (12 atoms): 10 s on 4 vCPUs (AMD EPYC).", "r²SCAN single point, 3 runs (12 atoms): from 9 s (36 k-points, spin-polarised) to 10 s (144 k-points) on 4 vCPUs (Intel Xeon), summing to 29 s.", "r²SCAN relaxation, 2 runs (12 atoms): 11 s (18 k-points, 4 steps) and 16 s (36 k-points, 7 steps) on 4 vCPUs (Intel Xeon).", "r²SCAN single point with band energies, 2 runs (12 atoms, 36 k-points): 12 s (bands at 34 k-points) and 15 s (bands at 55 k-points) on 4 vCPUs (Intel Xeon).", "Together these used 6.2 vCPU-minutes."]}}